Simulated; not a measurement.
{"formula": "Cu2ZrTeSeS", "space_group": "C2/m", "property": "spin–orbit splittings at the band edges", "method": {"name": "r²SCAN with spin–orbit coupling", "program": "dft", "known_error": "In our tests on 11 semiconductors with no atom heavier than tellurium, r²SCAN's split-off energies were typically 5% under the measured ones (in Carrier and Wei, arXiv:cond-mat/0403409), while its gaps are usually too narrow, and its spin splittings have had only one test against measurement (Sakano et al., arXiv:1205.3005)."}, "notes": ["The bands, and so the gap, were made self-consistent with spin–orbit coupling, with no atom moved.", "The crystal has an inversion, which with time reversal keeps every level twofold, so no band's spins are split.", "Coordinates of k are in the reciprocal axes of the conventional cell.", "The remaining notes are on the crystal's structure and ground state.", "r²SCAN puts Cu's and Ag's filled d levels too high, so such a compound's gap is typically 0.6 to 1.1 eV too narrow, and can close."], "structure": {"cell": {"a": 19.915, "b": 3.891, "c": 6.933, "beta": 101.23}, "sites": [["Cu", "4i", 0.0533, 0, 0.148], ["Cu", "4i", 0.2897, 0, 0.5632], ["Zr", "4i", 0.3491, 0, 0.9683], ["Te", "4i", 0.0727, 0, 0.782], ["Se", "4i", 0.2469, 0, 0.2175], ["S", "4i", 0.4041, 0, 0.6869]], "relaxed_in": "r²SCAN", "starting_structure": "a calculated one from the Open Quantum Materials Database"}, "values": {"r²SCAN_gap_without_the_coupling_eV": 0.16, "r²SCAN_gap_with_the_coupling_eV": 0.12, "valence_top_at": "Γ", "conduction_bottom_at": "zone-boundary point k = (0, 0, 0.5)", "valence_spin_splitting_meV": 0, "valence_spin_splitting_coefficient_α_eV_Å": 0, "conduction_spin_splitting_meV": 0, "conduction_spin_splitting_coefficient_α_eV_Å": 0}, "ground_state": {"method": "r²SCAN", "program": "dft", "energy_above_hull_meV_per_atom": 64, "magnetic_order": "none"}, "notes_on_the_results": {"notes": ["Without the coupling, neither edge is a threefold level that lies clear of the other bands, so no split-off energy is given."]}, "run_times": {"this_property": ["r²SCAN+SOC single point with band energies (12 atoms, 60 k-points, with a search for the band edges over many further k-points): 24 s on 16 vCPUs (Intel Xeon)."]}}